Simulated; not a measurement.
{"formula": "Ba3Ag2S4", "space_group": "C2/m", "property": "Seebeck coefficient against doping and temperature", "of": {"carriers": "electrons"}, "method": {"name": "Boltzmann equation at a constant relaxation time, on HSE06's bands with spin–orbit coupling, as our own script fitted them to its levels and r²SCAN's", "program": "The DFT code and BoltzTraP2 26.3.1", "known_error": "In our only tests with gaps over 1 eV in r²SCAN, on three oxides and TiCoSb, whose gaps reach 2.2 eV, it fell short of all 14 measured coefficients, typically by a third."}, "notes": ["BoltzTraP2 interpolated the bands from 250 k-points that symmetry leaves distinct, and misses further points near the edges by about 1 meV.", "Each mass is that of one parabolic band with as many electrons and the same conductivity or Seebeck coefficient.", "The values without an axis are for grains of all orientations side by side. In so low a symmetry the axes are the conductivity's principal ones, which are found anew at each doping and temperature.", "While one sign of carrier conducts, the coefficient depends on how the relaxation time changes with energy, and not on its length. The second set of values has scattering in proportion to the density of states, which in doped crystals missed measurements by more, nearly always falling short, and sometimes had the wrong sign.", "Doping only moves the Fermi level in the static crystal's bands, which is crude at 10²¹ per cm³. Phonon drag and polarons are left out, and whether the crystal can be so doped or so heated isn't calculated.", "The remaining notes are on the crystal's structure and ground state.", "r²SCAN+rVV10 puts Cu's and Ag's filled d levels too high, so such a compound's gap is typically 0.6 to 1.1 eV too narrow, and can close."], "values": {"net_doping_per_cm3": [1e+18, 1e+19, 1e+20, 1e+21], "seebeck_coefficient_microvolt_per_K": {"300 K": [-360, -180, -98, -20], "600 K": [-505, -315, -170, -49], "900 K": [-593, -398, -221, -78]}, "seebeck_coefficient_with_scattering_by_density_of_states_microvolt_per_K": {"300 K": [-297, -118, 10, -2], "600 K": [-394, -202, -49, -12], "900 K": [-469, -273, -103, -24]}, "seebeck_coefficient_by_axis_microvolt_per_K": {"best conducting": {"300 K": [-359, -177, -119, -31], "600 K": [-532, -343, -194, -63], "900 K": [-623, -427, -246, -92]}, "second": {"300 K": [-365, -187, -90, -6], "600 K": [-494, -305, -164, -32], "900 K": [-583, -388, -211, -59]}, "third": {"300 K": [-356, -174, -75, -3], "600 K": [-480, -288, -130, -27], "900 K": [-551, -355, -178, -54]}}, "conductivity_over_relaxation_time_1e18_per_ohm_m_s": {"300 K": [0.078, 0.76, 5.8, 35], "600 K": [0.064, 0.62, 5.3, 34], "900 K": [0.052, 0.51, 4.7, 32]}, "conductivity_over_relaxation_time_by_axis_1e18_per_ohm_m_s": {"best conducting": {"300 K": [0.086, 0.83, 7.1, 61], "600 K": [0.073, 0.72, 6.9, 59], "900 K": [0.068, 0.68, 6.6, 56]}, "second": {"300 K": [0.079, 0.77, 6.0, 31], "600 K": [0.066, 0.64, 5.3, 29], "900 K": [0.051, 0.51, 4.5, 27]}, "third": {"300 K": [0.07, 0.66, 4.4, 13], "600 K": [0.052, 0.49, 3.6, 13], "900 K": [0.036, 0.35, 2.8, 12]}}, "fermi_level_above_the_conduction_band_bottom_eV": {"300 K": [-0.04, 0.03, 0.16, 0.4], "600 K": [-0.15, -0.03, 0.12, 0.39], "900 K": [-0.31, -0.13, 0.07, 0.37]}, "conductivity_mass_in_electron_masses": {"300 K": [0.36, 0.37, 0.48, 0.81], "600 K": [0.44, 0.45, 0.53, 0.84], "900 K": [0.55, 0.55, 0.61, 0.89]}, "seebeck_mass_in_electron_masses": {"300 K": [0.35, 0.37, 0.76, 0.67], "600 K": [0.55, 0.57, 0.79, 0.83], "900 K": [0.72, 0.73, 0.83, 0.9]}, "highest_power_factor_over_relaxation_time_1e10_W_per_m_K2_s": {"300 K": 7.1, "600 K": 17, "900 K": 27}, "doping_at_that_power_factor_per_cm3": {"300 K": 2e+20, "600 K": 2e+20, "900 K": 3e+20}, "seebeck_coefficient_at_that_power_factor_microvolt_per_K": {"300 K": -79, "600 K": -126, "900 K": -150}, "with_a_coefficient_of_at_least_100_microvolt_per_K": {"highest_power_factor_over_relaxation_time_1e10_W_per_m_K2_s": {"300 K": 5.1}, "doping_at_that_power_factor_per_cm3": {"300 K": 9e+19}, "seebeck_coefficient_at_that_power_factor_microvolt_per_K": {"300 K": -100}}, "gap_of_these_bands_eV": 2.68}, "structure": {"cell": {"a": 14.461, "b": 4.246, "c": 9.272, "beta": 124.04}, "sites": [["Ag", "4i", 0.3161, 0, 0.625], ["Ba", "2a", 0, 0, 0], ["Ba", "4i", 0.3662, 0, 0.278], ["S", "4i", 0.0833, 0, 0.4015], ["S", "4i", 0.32, 0, 0.9065]], "relaxed_in": "r²SCAN+rVV10", "starting_structure": "a calculated one from the Alexandria database"}, "ground_state": {"method": "r²SCAN+rVV10", "program": "dft", "energy_above_hull_meV_per_atom": 10, "magnetic_order": "none"}, "notes_on_the_results": {"notes": ["The bands are r²SCAN's, corrected by a fit to HSE06's own levels at 42 k-points. Near the edges the fit misses a point that is left out of it by about 4 meV, on average.", "The bands have a gap of 2.68 eV, against a gap of 2.13 eV in r²SCAN with spin–orbit coupling.", "Within 0.3 eV of their bottom, the conduction bands have minima at Γ (one valley) and at the zone-boundary point k = (1, 0, 0) (one valley, 0.14 eV higher). Here k is in the reciprocal axes of the conventional cell. Valleys with a barrier of under 15 meV between them count as one.", "The highest power factor is sought among the dopings of 10¹⁷ to 10²¹ per cm³ that give the coefficient the carriers' own sign, and leave the Fermi level within 0.5 eV of the gap. At 300 K its coefficient is under 100 μV/K in size, so the carriers' own conduction of heat would leave a poor thermoelectric."]}, "run_times": {"this_property": ["r²SCAN single point, 2 runs (9 atoms): 7 s (48 k-points) and 14 s (189 k-points) on 4 vCPUs (AMD EPYC).", "r²SCAN single point with band energies, 3 runs (9 atoms, 48 k-points): from 7 s (bands at 15 k-points) to 14 s (bands at 89 k-points) on 4 vCPUs (AMD EPYC), summing to 29 s.", "r²SCAN+SOC single point with band energies, 6 runs (9 atoms, 48 k-points): from 9 s (bands at 11 k-points) to 36 s (bands at 133 k-points) on 16 vCPUs (AMD EPYC), summing to 1.8 min.", "Gaussian-process model of a hybrid's correction to the bands, 3 runs: 1 s each on 4 vCPUs (AMD EPYC), summing to 3 s.", "HSE06+SOC single point with band energies, 2 runs (9 atoms, 24 k-points, light settings): 73 s (bands at 18 k-points) and 81 s (bands at 13 k-points) on 16 vCPUs (AMD EPYC).", "BoltzTraP2, band interpolation and Boltzmann transport (9 atoms, 10 bands, 250 irreducible k-points): 4 s on 4 vCPUs (AMD EPYC).", "BoltzTraP2, band interpolation and search for valleys (9 atoms, 10 bands, 250 irreducible k-points): 3 s on 4 vCPUs (AMD EPYC).", "Together these used 74 vCPU-minutes."]}}